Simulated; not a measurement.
{"formula": "GdScCl6", "space_group": "C2", "property": "magnetic ground state among collinear orders", "method": {"name": "r²SCAN+rVV10", "program": "dft", "known_error": "On compounds whose moments are Gd's in our tests, it told rightly whether a magnet has a net moment or is an antiferromagnet in 74 of 88, and gave a net moment to 14 of the 68 antiferromagnets. Its competing phases and elements may have used any of our builds. Put on one zero, their energies agreed within 0.13 meV per atom in nine of ten, but about one magnetic run in fifty ended in another state."}, "notes": ["The moments are spins alone, and a site's is that within a sphere whose radius is about 0.4 of its atom's shortest bond.", "The gap of a halide in r²SCAN+rVV10 is typically 25 to 35% too narrow, by our tests."], "caution": "Some of these results are doubtful; see the notes after them.", "structure": {"cell": {"a": 6.66, "b": 11.52, "c": 6.281, "beta": 110.69}, "sites": [["Gd", "2a", 0, 0, 0], ["Sc", "2a", 0, 0.6677, 0], ["Cl", "4c", 0.2221, 0.8237, 0.2487], ["Cl", "4c", 0.2282, 0.6622, 0.7606], ["Cl", "4c", 0.2432, 0.5167, 0.2441]], "relaxed_in": "r²SCAN+rVV10", "starting_structure": "a calculated one from the Open Quantum Materials Database"}, "values": {"magnetic_order": "ferromagnetic", "kind_of_order_is_decided_in_this_method": false, "net_moment_μB_per_formula_unit": 7.0, "magnetisation_T": 0.36, "site_moments_μB": {"Gd": 6.94}}, "ground_state": {"method": "r²SCAN+rVV10", "program": "dft", "energy_above_hull_meV_per_atom": 37}, "notes_on_the_results": {"notes": ["The lowest orders that were compared lie within 1 meV per magnetic atom of each other, so in this method the crystal would order only below about 10 K, if at all, unless other pairs of spins couple more strongly.", "The magnetic order is undecided, since the lowest states are too close to rank with confidence. One of them has opposed spins and no net moment, and the values are for another.", "This is the lowest state found from six collinear starts. With the full k-points, and relaxed only where that promised a gain, the best other state, in which the share of Gd–Gd pairs that are opposed is all at 6.28 Å, 2/3 at 6.66 Å and all at 7.37 Å, lies within 0.1 meV per Gd of it. The gap depends on the order: in r²SCAN+rVV10 and on the same k-points, another state, with opposed spins and no net moment, has a gap that is 0.07 eV wider."]}}